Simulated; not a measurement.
{"material": "amorphous Si₀.₈Al₀.₂O₀.₄₂N₀.₉₉ on GaN", "family": "amorphous insulators on GaN and silicon carbide", "design": {"channel": "GaN", "host": "Si", "guest": "Al", "share": 0.2, "nitrogen": 0.7}, "what": "one periodic stack of amorphous Si₀.₈Al₀.₂O₀.₄₂N₀.₉₉ and GaN(0001), with two interfaces", "formula": "Al11Ga120H18N179O25Si44", "method": "Quenched from the melt with the learned potential PET-MAD, and partly relaxed in r²SCAN with the channel's inner planes held. The barriers use this stack's line-up, HSE06 edges for the channel, and dielectric-dependent PBE0 edges for the vibrating glass. The channel is two mirrored halves, whose backs are capped with hydrogen and face each other across a gap.", "check_against_measurements": {"summary": "Barriers for holes were compared with 18 photoemission values from three groups, mostly of simple oxides on GaN. A change of insulator within one group's values was 0.63 eV off, against 1.03 eV for predicting no change, but among the metal oxides alone it was hardly better than predicting no change. Barriers for electrons failed the same check (1.6 eV off, no better than no change), and oxynitrides, the interface's own dipole and the other properties are unchecked.", "properties": {"barrier for holes": {"bar": "missed, with an error in a change of 0.63 eV, where 0.5 was allowed and predicting no change gives 1.03", "least_change_taken_as_resolved": "0.65 eV"}}, "failed": {"barrier for electrons": "an error in a change of 1.63 eV, against a bar of 0.50 and 1.60 for predicting no change"}}, "known_limit": "Against 12 measured cases on GaN and SiC, ten of this method's conduction edges were within about 0.8 eV, as often high as low. MgO's was about 3 eV too low, and that of an oxide of Al and Ti 1.5 eV too high. So a change in the barrier for electrons between insulators was no better than predicting none.", "caveats": ["By our own rule, a cell is partly crystallised if its cations' strongest Bragg peak is over half a perfect crystal's. Glassy ones have 0.15 to 0.4 of it, and some lie between.", "The hybrid's gaps of these glasses can miss those of real films by about 2 eV either way. Silica's is 9.9 eV against a measured 8.9 (Afanas'ev and Stesmans, 2000), and MgO's barriers on GaN are 2.3 eV for holes and 0.1 for electrons, against a measured 1.2 and 2.8 (Supardan and colleagues, 2019)."], "against_photoemission": "This very pair wasn't compared. In the check's Si₃N₄ on GaN, the barrier for holes is 0.53 eV above one group's measured value. Nitrogen moves the valence edge, and this design may miss by another amount.", "quench_ps": 13.8, "partly_crystallised": false, "strongest_bragg_peak_of_the_cations": 0.198, "barriers_ev": {"electrons": 2.689, "holes": -0.346}, "r2scan_gap_at_one_k_point_ev": 0.856, "largest_force_left_ev_angstrom": 0.058, "structure_from_learned_potential": {"lattice_angstrom": [[9.567, 5.524, 0.0], [-9.567, 5.524, 0.0], [0.0, 0.0, 47.45]], "sites_fractional": [["Ga", 0.0034, 0.5032, 0.5887], ["Ga", 0.179, 0.8356, 0.5953], ["Ga", 0.0094, 0.0062, 0.5878], ["Ga", 0.1655, 0.3343, 0.589], ["Ga", 0.3389, 0.6659, 0.5914], ["Ga", 0.3365, 0.1716, 0.5898], ["Ga", 0.5114, 0.4982, 0.5886], ["Ga", 0.6784, 0.8281, 0.5949], ["Ga", 0.4996, 0.9913, 0.5913], ["Ga", 0.6637, 0.324, 0.5916], ["Ga", 0.8491, 0.6726, 0.5904], ["Ga", 0.8299, 0.163, 0.5888], ["N", 0.1724, 0.6681, 0.5775], ["N", 0.3359, 0.0009, 0.5789], ["N", 0.1712, 0.1729, 0.5753], ["N", 0.3402, 0.4985, 0.5786], ["N", 0.5095, 0.828, 0.5785], ["N", 0.5057, 0.3324, 0.5758], ["N", 0.6764, 0.6663, 0.5774], ["N", 0.8345, 0.9979, 0.5781], ["N", 0.6638, 0.1599, 0.5766], ["N", 0.8319, 0.4958, 0.5784], ["N", 0.0139, 0.8376, 0.5776], ["N", 0.9976, 0.3328, 0.5771], ["Ga", 0.168, 0.6682, 0.5365], ["Ga", 0.333, 0.9993, 0.5372], ["Ga", 0.1676, 0.1676, 0.5351], ["Ga", 0.3345, 0.5004, 0.5364], ["Ga", 0.5022, 0.8328, 0.5372], ["Ga", 0.5007, 0.3329, 0.5356], ["Ga", 0.6682, 0.6678, 0.5364], ["Ga", 0.8321, 0.9986, 0.5365], ["Ga", 0.6654, 0.1658, 0.536], ["Ga", 0.8318, 0.499, 0.5366], ["Ga", 0.0026, 0.8335, 0.5365], ["Ga", 0.9994, 0.3331, 0.5357], ["N", 0.0, 0.5, 0.5231], ["N", 0.1667, 0.8333, 0.5231], ["N", 0.0, 0.0, 0.5231], ["N", 0.1667, 0.3333, 0.5231], ["N", 0.3333, 0.6667, 0.5231], ["N", 0.3333, 0.1667, 0.5231], ["N", 0.5, 0.5, 0.5231], ["N", 0.6667, 0.8333, 0.5231], ["N", 0.5, 0.0, 0.5231], ["N", 0.6667, 0.3333, 0.5231], ["N", 0.8333, 0.6667, 0.5231], ["N", 0.8333, 0.1667, 0.5231], ["Ga", 0.0, 0.5, 0.4818], ["Ga", 0.1667, 0.8333, 0.4818], ["Ga", 0.0, 0.0, 0.4818], ["Ga", 0.1667, 0.3333, 0.4818], ["Ga", 0.3333, 0.6667, 0.4818], ["Ga", 0.3333, 0.1667, 0.4818], ["Ga", 0.5, 0.5, 0.4818], ["Ga", 0.6667, 0.8333, 0.4818], ["Ga", 0.5, 0.0, 0.4818], ["Ga", 0.6667, 0.3333, 0.4818], ["Ga", 0.8333, 0.6667, 0.4818], ["Ga", 0.8333, 0.1667, 0.4818], ["N", 0.1667, 0.6667, 0.4684], ["N", 0.3333, 1.0, 0.4684], ["N", 0.1667, 0.1667, 0.4684], ["N", 0.3333, 0.5, 0.4684], ["N", 0.5, 0.8333, 0.4684], ["N", 0.5, 0.3333, 0.4684], ["N", 0.6667, 0.6667, 0.4684], ["N", 0.8333, 1.0, 0.4684], ["N", 0.6667, 0.1667, 0.4684], ["N", 0.8333, 0.5, 0.4684], ["N", 0.0, 0.8333, 0.4684], ["N", 1.0, 0.3333, 0.4684], ["Ga", 0.1667, 0.6667, 0.4271], ["Ga", 0.3333, 1.0, 0.4271], ["Ga", 0.1667, 0.1667, 0.4271], ["Ga", 0.3333, 0.5, 0.4271], ["Ga", 0.5, 0.8333, 0.4271], ["Ga", 0.5, 0.3333, 0.4271], ["Ga", 0.6667, 0.6667, 0.4271], ["Ga", 0.8333, 1.0, 0.4271], ["Ga", 0.6667, 0.1667, 0.4271], ["Ga", 0.8333, 0.5, 0.4271], ["Ga", 0.0, 0.8333, 0.4271], ["Ga", 1.0, 0.3333, 0.4271], ["N", 0.0, 0.5, 0.4136], ["N", 0.1667, 0.8333, 0.4136], ["N", 0.0, 0.0, 0.4136], ["N", 0.1667, 0.3333, 0.4136], ["N", 0.3333, 0.6667, 0.4136], ["N", 0.3333, 0.1667, 0.4136], ["N", 0.5, 0.5, 0.4136], ["N", 0.6667, 0.8333, 0.4136], ["N", 0.5, 0.0, 0.4136], ["N", 0.6667, 0.3333, 0.4136], ["N", 0.8333, 0.6667, 0.4136], ["N", 0.8333, 0.1667, 0.4136], ["Ga", 0.0, 0.5, 0.3724], ["Ga", 0.1667, 0.8333, 0.3724], ["Ga", 0.0, 0.0, 0.3724], ["Ga", 0.1667, 0.3333, 0.3724], ["Ga", 0.3333, 0.6667, 0.3724], ["Ga", 0.3333, 0.1667, 0.3724], ["Ga", 0.5, 0.5, 0.3724], ["Ga", 0.6667, 0.8333, 0.3724], ["Ga", 0.5, 0.0, 0.3724], ["Ga", 0.6667, 0.3333, 0.3724], ["Ga", 0.8333, 0.6667, 0.3724], ["Ga", 0.8333, 0.1667, 0.3724], ["N", 0.1667, 0.6667, 0.3589], ["N", 0.3333, 1.0, 0.3589], ["N", 0.1667, 0.1667, 0.3589], ["N", 0.3333, 0.5, 0.3589], ["N", 0.5, 0.8333, 0.3589], ["N", 0.5, 0.3333, 0.3589], ["N", 0.6667, 0.6667, 0.3589], ["N", 0.8333, 1.0, 0.3589], ["N", 0.6667, 0.1667, 0.3589], ["N", 0.8333, 0.5, 0.3589], ["N", 0.0, 0.8333, 0.3589], ["N", 1.0, 0.3333, 0.3589], ["H", 0.3333, 1.0, 0.3374], ["H", 0.1667, 0.1667, 0.3374], ["H", 0.3333, 0.5, 0.3374], ["H", 0.5, 0.8333, 0.3374], ["H", 0.6667, 0.6667, 0.3374], ["H", 0.6667, 0.1667, 0.3374], ["H", 0.8333, 0.5, 0.3374], ["H", 0.0, 0.8333, 0.3374], ["H", 1.0, 0.3333, 0.3374], ["Ga", 0.9931, 0.4936, 0.0], ["Ga", 0.1609, 0.8268, 0.9955], ["Ga", 0.01, 0.0059, 0.002], ["Ga", 0.1642, 0.3435, 0.9957], ["Ga", 0.3377, 0.6727, 0.9984], ["Ga", 0.3336, 0.1694, 0.9964], ["Ga", 0.503, 0.5076, 0.9963], ["Ga", 0.6765, 0.8328, 0.0029], ["Ga", 0.4999, 0.0019, 0.0038], ["Ga", 0.6608, 0.33, 0.0025], ["Ga", 0.8329, 0.6596, 0.002], ["Ga", 0.8344, 0.1633, 0.0026], ["N", 0.1658, 0.6648, 0.0116], ["N", 0.3265, 0.9982, 0.0126], ["N", 0.1724, 0.1773, 0.0115], ["N", 0.3354, 0.5042, 0.0109], ["N", 0.507, 0.8364, 0.0141], ["N", 0.4935, 0.3369, 0.0126], ["N", 0.6667, 0.6627, 0.0147], ["N", 0.8403, 0.9984, 0.0154], ["N", 0.6675, 0.1656, 0.015], ["N", 0.8302, 0.4954, 0.0159], ["N", 0.0017, 0.8328, 0.0121], ["N", 0.0013, 0.3326, 0.0147], ["Ga", 0.1666, 0.6667, 0.0536], ["Ga", 0.3306, 0.9998, 0.054], ["Ga", 0.169, 0.1701, 0.0537], ["Ga", 0.3337, 0.5002, 0.0532], ["Ga", 0.5005, 0.833, 0.0552], ["Ga", 0.498, 0.3342, 0.054], ["Ga", 0.6659, 0.6647, 0.0553], ["Ga", 0.8343, 0.9999, 0.056], ["Ga", 0.6673, 0.1671, 0.0558], ["Ga", 0.8335, 0.4992, 0.0558], ["Ga", 0.0011, 0.8331, 0.0544], ["Ga", 0.0015, 0.3341, 0.0549], ["N", 0.0, 0.5, 0.0682], ["N", 0.1667, 0.8333, 0.0682], ["N", 0.0, 0.0, 0.0682], ["N", 0.1667, 0.3333, 0.0682], ["N", 0.3333, 0.6667, 0.0682], ["N", 0.3333, 0.1667, 0.0682], ["N", 0.5, 0.5, 0.0682], ["N", 0.6667, 0.8333, 0.0682], ["N", 0.5, 0.0, 0.0682], ["N", 0.6667, 0.3333, 0.0682], ["N", 0.8333, 0.6667, 0.0682], ["N", 0.8333, 0.1667, 0.0682], ["Ga", 0.0, 0.5, 0.1095], ["Ga", 0.1667, 0.8333, 0.1095], ["Ga", 0.0, 0.0, 0.1095], ["Ga", 0.1667, 0.3333, 0.1095], ["Ga", 0.3333, 0.6667, 0.1095], ["Ga", 0.3333, 0.1667, 0.1095], ["Ga", 0.5, 0.5, 0.1095], ["Ga", 0.6667, 0.8333, 0.1095], ["Ga", 0.5, 0.0, 0.1095], ["Ga", 0.6667, 0.3333, 0.1095], ["Ga", 0.8333, 0.6667, 0.1095], ["Ga", 0.8333, 0.1667, 0.1095], ["N", 0.1667, 0.6667, 0.123], ["N", 0.3333, 1.0, 0.123], ["N", 0.1667, 0.1667, 0.123], ["N", 0.3333, 0.5, 0.123], ["N", 0.5, 0.8333, 0.123], ["N", 0.5, 0.3333, 0.123], ["N", 0.6667, 0.6667, 0.123], ["N", 0.8333, 1.0, 0.123], ["N", 0.6667, 0.1667, 0.123], ["N", 0.8333, 0.5, 0.123], ["N", 0.0, 0.8333, 0.123], ["N", 1.0, 0.3333, 0.123], ["Ga", 0.1667, 0.6667, 0.1642], ["Ga", 0.3333, 1.0, 0.1642], ["Ga", 0.1667, 0.1667, 0.1642], ["Ga", 0.3333, 0.5, 0.1642], ["Ga", 0.5, 0.8333, 0.1642], ["Ga", 0.5, 0.3333, 0.1642], ["Ga", 0.6667, 0.6667, 0.1642], ["Ga", 0.8333, 1.0, 0.1642], ["Ga", 0.6667, 0.1667, 0.1642], ["Ga", 0.8333, 0.5, 0.1642], ["Ga", 0.0, 0.8333, 0.1642], ["Ga", 1.0, 0.3333, 0.1642], ["N", 0.0, 0.5, 0.1777], ["N", 0.1667, 0.8333, 0.1777], ["N", 0.0, 0.0, 0.1777], ["N", 0.1667, 0.3333, 0.1777], ["N", 0.3333, 0.6667, 0.1777], ["N", 0.3333, 0.1667, 0.1777], ["N", 0.5, 0.5, 0.1777], ["N", 0.6667, 0.8333, 0.1777], ["N", 0.5, 0.0, 0.1777], ["N", 0.6667, 0.3333, 0.1777], ["N", 0.8333, 0.6667, 0.1777], ["N", 0.8333, 0.1667, 0.1777], ["Ga", 0.0, 0.5, 0.2189], ["Ga", 0.1667, 0.8333, 0.2189], ["Ga", 0.0, 0.0, 0.2189], ["Ga", 0.1667, 0.3333, 0.2189], ["Ga", 0.3333, 0.6667, 0.2189], ["Ga", 0.3333, 0.1667, 0.2189], ["Ga", 0.5, 0.5, 0.2189], ["Ga", 0.6667, 0.8333, 0.2189], ["Ga", 0.5, 0.0, 0.2189], ["Ga", 0.6667, 0.3333, 0.2189], ["Ga", 0.8333, 0.6667, 0.2189], ["Ga", 0.8333, 0.1667, 0.2189], ["N", 0.1667, 0.6667, 0.2324], ["N", 0.3333, 1.0, 0.2324], ["N", 0.1667, 0.1667, 0.2324], ["N", 0.3333, 0.5, 0.2324], ["N", 0.5, 0.8333, 0.2324], ["N", 0.5, 0.3333, 0.2324], ["N", 0.6667, 0.6667, 0.2324], ["N", 0.8333, 1.0, 0.2324], ["N", 0.6667, 0.1667, 0.2324], ["N", 0.8333, 0.5, 0.2324], ["N", 0.0, 0.8333, 0.2324], ["N", 1.0, 0.3333, 0.2324], ["H", 0.3333, 1.0, 0.2539], ["H", 0.1667, 0.1667, 0.2539], ["H", 0.3333, 0.5, 0.2539], ["H", 0.5, 0.8333, 0.2539], ["H", 0.6667, 0.6667, 0.2539], ["H", 0.6667, 0.1667, 0.2539], ["H", 0.8333, 0.5, 0.2539], ["H", 0.0, 0.8333, 0.2539], ["H", 1.0, 0.3333, 0.2539], ["O", 0.7306, 0.2692, 0.8718], ["Si", 0.7167, 0.6383, 0.6443], ["O", 0.8853, 0.7682, 0.7319], ["Si", 0.6448, 0.188, 0.7053], ["N", 0.6804, 0.8464, 0.7077], ["Si", 0.1865, 0.2717, 0.8764], ["N", 0.1801, 0.1748, 0.676], ["Si", 0.3671, 0.8189, 0.6482], ["N", 0.7751, 0.4493, 0.9151], ["O", 0.4284, 0.1076, 0.8721], ["N", 0.9676, 0.8624, 0.7798], ["Al", 0.4857, 0.4826, 0.8485], ["Si", 0.7901, 0.4586, 0.9517], ["N", 0.609, 0.2667, 0.6303], ["Si", 0.2762, 0.4986, 0.6454], ["Si", 0.7131, 0.6715, 0.9479], ["Al", 0.6954, 0.9752, 0.735], ["N", 0.1613, 0.6323, 0.8404], ["N", 0.3373, 0.1605, 0.9538], ["Si", 0.3912, 0.9176, 0.7145], ["O", 0.1565, 0.466, 0.7617], ["N", 0.3384, 0.6587, 0.6317], ["Si", 0.9164, 0.8819, 0.6429], ["N", 0.0349, 0.0332, 0.6271], ["Si", 0.6277, 0.4521, 0.6967], ["Si", 0.2835, 0.526, 0.7849], ["N", 0.4096, 0.8245, 0.6839], ["Si", 0.9076, 0.4536, 0.6971], ["Al", 0.9643, 0.3356, 0.644], ["N", 0.6397, 0.7545, 0.7938], ["N", 0.8133, 0.6174, 0.9627], ["N", 0.2139, 0.4382, 0.8842], ["Si", 0.4331, 0.4974, 0.7335], ["N", 0.536, 0.4375, 0.811], ["N", 0.9429, 0.8986, 0.6781], ["Si", 0.8711, 0.0325, 0.8474], ["O", 0.0286, 0.0324, 0.9595], ["N", 0.7276, 0.373, 0.7007], ["O", 0.0828, 0.7483, 0.8926], ["N", 0.3174, 0.303, 0.8534], ["Si", 0.3533, 0.8613, 0.9486], ["N", 0.0139, 0.1515, 0.8653], ["Si", 0.3274, 0.326, 0.688], ["N", 0.1628, 0.2191, 0.9131], ["O", 0.4735, 0.0893, 0.7095], ["N", 0.1901, 0.1272, 0.8042], ["N", 0.5027, 0.9709, 0.6313], ["Si", 0.554, 0.8267, 0.8548], ["Si", 0.7085, 0.5322, 0.8966], ["Al", 0.7878, 0.7691, 0.7004], ["O", 0.5511, 0.9171, 0.823], ["O", 0.415, 0.6118, 0.7157], ["Si", 0.0209, 0.4871, 0.7618], ["N", 0.5959, 0.2125, 0.8236], ["Al", 0.1242, 0.7543, 0.8575], ["N", 0.1964, 0.8, 0.6361], ["Si", 0.1638, 0.7019, 0.8077], ["O", 0.5119, 0.9233, 0.874], ["Al", 0.9085, 0.6778, 0.7693], ["N", 0.3422, 0.8997, 0.9144], ["O", 0.8885, 0.3397, 0.7708], ["N", 0.4312, 0.5307, 0.7683], ["Si", 0.4964, 0.3188, 0.6428], ["N", 0.7324, 0.1577, 0.7308], ["N", 0.034, 0.6234, 0.7816], ["O", 0.7318, 0.5936, 0.775], ["O", 0.9507, 0.355, 0.6795], ["Si", 0.5063, 0.1723, 0.9474], ["O", 0.8061, 0.1907, 0.6287], ["N", 0.8554, 0.1421, 0.9638], ["O", 0.5692, 0.7845, 0.9144], ["N", 0.7404, 0.7986, 0.6321], ["Si", 0.9547, 0.9271, 0.7474], ["N", 0.1818, 0.8121, 0.9553], ["N", 0.9026, 0.2809, 0.9149], ["N", 0.1322, 0.3758, 0.9569], ["Al", 0.4995, 0.8058, 0.7915], ["O", 0.3164, 0.3445, 0.7215], ["Si", 0.4701, 0.021, 0.8933], ["N", 0.2446, 0.4267, 0.8148], ["Si", 0.7267, 0.8374, 0.8997], ["N", 0.7232, 0.8335, 0.9615], ["Si", 0.5316, 0.7304, 0.947], ["O", 0.9964, 0.5059, 0.6297], ["Si", 0.0769, 0.9589, 0.81], ["Si", 0.0333, 0.6649, 0.6456], ["Al", 0.5764, 0.2643, 0.8604], ["Al", 0.2087, 0.4019, 0.9222], ["O", 0.5843, 0.4954, 0.6282], ["Si", 0.6346, 0.1324, 0.6423], ["Si", 0.2495, 0.2761, 0.8203], ["O", 0.4748, 0.016, 0.9636], ["Si", 0.7544, 0.2843, 0.905], ["Si", 0.1669, 0.8463, 0.9195], ["N", 0.5334, 0.5792, 0.9556], ["N", 0.3342, 0.2367, 0.6268], ["Si", 0.587, 0.5768, 0.7873], ["O", 0.6689, 0.1329, 0.675], ["N", 0.3504, 0.4631, 0.6696], ["N", 0.7117, 0.6073, 0.6787], ["N", 0.0047, 0.622, 0.6804], ["Si", 0.8597, 0.0021, 0.9507], ["O", 0.8235, 0.9567, 0.7606], ["O", 0.6766, 0.0877, 0.7842], ["Si", 0.0964, 0.6931, 0.7109], ["N", 0.0637, 0.0594, 0.7288], ["Si", 0.5037, 0.7758, 0.7082], ["O", 0.7965, 0.1163, 0.8332], ["N", 0.6075, 0.4495, 0.8697], ["N", 0.4612, 0.6501, 0.8503], ["N", 0.4821, 0.3265, 0.6784], ["O", 0.5797, 0.5011, 0.7251], ["Si", 0.8154, 0.8728, 0.7927], ["Si", 0.9539, 0.3114, 0.95], ["N", 0.9003, 0.7012, 0.6323], ["N", 0.9993, 0.5356, 0.7279], ["Si", 0.6562, 0.0973, 0.8185], ["Si", 0.7254, 0.2278, 0.7628], ["N", 0.6338, 0.318, 0.9629], ["N", 0.3964, 0.7412, 0.9594], ["N", 0.8509, 0.9838, 0.9156], ["N", 0.1275, 0.8396, 0.8229], ["Si", 0.1704, 0.1869, 0.6404], ["N", 0.5839, 0.1534, 0.9169], ["N", 0.7282, 0.8864, 0.865], ["N", 0.7392, 0.688, 0.9104], ["O", 0.1332, 0.9717, 0.9162], ["Si", 0.5832, 0.3174, 0.7991], ["Al", 0.9542, 0.1577, 0.9012], ["Si", 0.0648, 0.0386, 0.6954], ["N", 0.9218, 0.4355, 0.9632], ["Si", 0.1791, 0.1056, 0.9364], ["N", 0.3126, 0.6943, 0.7923], ["N", 0.1349, 0.3354, 0.631], ["N", 0.4944, 0.8755, 0.7364], ["Al", 0.2603, 0.5433, 0.85], ["N", 0.9145, 0.9522, 0.8214], ["N", 0.2179, 0.8451, 0.7198], ["N", 0.623, 0.2976, 0.767]]}, "structure_after_r2scan": {"lattice_angstrom": [[9.567, 5.524, 0.0], [-9.567, 5.524, 0.0], [0.0, 0.0, 47.45]], "sites_fractional": [["Ga", 0.0001, 0.5029, 0.589], ["Ga", 0.1744, 0.8342, 0.5949], ["Ga", 0.0058, 0.0053, 0.5884], ["Ga", 0.1621, 0.3334, 0.5897], ["Ga", 0.3354, 0.665, 0.5913], ["Ga", 0.3322, 0.1709, 0.5903], ["Ga", 0.5083, 0.4978, 0.5889], ["Ga", 0.6743, 0.8282, 0.595], ["Ga", 0.4962, 0.9914, 0.5914], ["Ga", 0.6597, 0.3235, 0.5921], ["Ga", 0.8449, 0.6721, 0.5908], ["Ga", 0.8266, 0.1631, 0.5893], ["N", 0.169, 0.6669, 0.5773], ["N", 0.3325, 0.0008, 0.5787], ["N", 0.1675, 0.1723, 0.5755], ["N", 0.3369, 0.4974, 0.5786], ["N", 0.506, 0.8279, 0.5784], ["N", 0.502, 0.3315, 0.576], ["N", 0.6733, 0.6661, 0.5774], ["N", 0.8315, 0.9983, 0.5782], ["N", 0.6611, 0.1605, 0.5767], ["N", 0.8289, 0.496, 0.5784], ["N", 0.0099, 0.8371, 0.5776], ["N", 0.995, 0.3328, 0.5772], ["Ga", 0.1675, 0.6679, 0.5365], ["Ga", 0.3325, 0.9994, 0.5373], ["Ga", 0.1672, 0.1676, 0.5354], ["Ga", 0.334, 0.5001, 0.5367], ["Ga", 0.5018, 0.8328, 0.5373], ["Ga", 0.5005, 0.3328, 0.5358], ["Ga", 0.668, 0.6677, 0.5366], ["Ga", 0.8318, 0.9988, 0.5368], ["Ga", 0.6651, 0.1659, 0.5362], ["Ga", 0.8315, 0.4991, 0.5368], ["Ga", 0.0023, 0.8336, 0.5366], ["Ga", 0.9991, 0.3332, 0.536], ["N", 0.0, 0.5, 0.5231], ["N", 0.1667, 0.8333, 0.5231], ["N", 0.0, 0.0, 0.5231], ["N", 0.1667, 0.3333, 0.5231], ["N", 0.3333, 0.6667, 0.5231], ["N", 0.3333, 0.1667, 0.5231], ["N", 0.5, 0.5, 0.5231], ["N", 0.6667, 0.8333, 0.5231], ["N", 0.5, 0.0, 0.5231], ["N", 0.6667, 0.3333, 0.5231], ["N", 0.8333, 0.6667, 0.5231], ["N", 0.8333, 0.1667, 0.5231], ["Ga", 0.0, 0.5, 0.4818], ["Ga", 0.1667, 0.8333, 0.4818], ["Ga", 0.0, 0.0, 0.4818], ["Ga", 0.1667, 0.3333, 0.4818], ["Ga", 0.3333, 0.6667, 0.4818], ["Ga", 0.3333, 0.1667, 0.4818], ["Ga", 0.5, 0.5, 0.4818], ["Ga", 0.6667, 0.8333, 0.4818], ["Ga", 0.5, 0.0, 0.4818], ["Ga", 0.6667, 0.3333, 0.4818], ["Ga", 0.8333, 0.6667, 0.4818], ["Ga", 0.8333, 0.1667, 0.4818], ["N", 0.1667, 0.6667, 0.4684], ["N", 0.3333, 1.0, 0.4684], ["N", 0.1667, 0.1667, 0.4684], ["N", 0.3333, 0.5, 0.4684], ["N", 0.5, 0.8333, 0.4684], ["N", 0.5, 0.3333, 0.4684], ["N", 0.6667, 0.6667, 0.4684], ["N", 0.8333, 1.0, 0.4684], ["N", 0.6667, 0.1667, 0.4684], ["N", 0.8333, 0.5, 0.4684], ["N", 0.0, 0.8333, 0.4684], ["N", 1.0, 0.3333, 0.4684], ["Ga", 0.1667, 0.6667, 0.4271], ["Ga", 0.3333, 1.0, 0.4271], ["Ga", 0.1667, 0.1667, 0.4271], ["Ga", 0.3333, 0.5, 0.4271], ["Ga", 0.5, 0.8333, 0.4271], ["Ga", 0.5, 0.3333, 0.4271], ["Ga", 0.6667, 0.6667, 0.4271], ["Ga", 0.8333, 1.0, 0.4271], ["Ga", 0.6667, 0.1667, 0.4271], ["Ga", 0.8333, 0.5, 0.4271], ["Ga", 0.0, 0.8333, 0.4271], ["Ga", 1.0, 0.3333, 0.4271], ["N", 0.0, 0.5, 0.4136], ["N", 0.1667, 0.8333, 0.4136], ["N", 0.0, 0.0, 0.4136], ["N", 0.1667, 0.3333, 0.4136], ["N", 0.3333, 0.6667, 0.4136], ["N", 0.3333, 0.1667, 0.4136], ["N", 0.5, 0.5, 0.4136], ["N", 0.6667, 0.8333, 0.4136], ["N", 0.5, 0.0, 0.4136], ["N", 0.6667, 0.3333, 0.4136], ["N", 0.8333, 0.6667, 0.4136], ["N", 0.8333, 0.1667, 0.4136], ["Ga", 0.0, 0.5, 0.3724], ["Ga", 0.1667, 0.8333, 0.3724], ["Ga", 0.0, 0.0, 0.3724], ["Ga", 0.1667, 0.3333, 0.3724], ["Ga", 0.3333, 0.6667, 0.3724], ["Ga", 0.3333, 0.1667, 0.3724], ["Ga", 0.5, 0.5, 0.3724], ["Ga", 0.6667, 0.8333, 0.3724], ["Ga", 0.5, 0.0, 0.3724], ["Ga", 0.6667, 0.3333, 0.3724], ["Ga", 0.8333, 0.6667, 0.3724], ["Ga", 0.8333, 0.1667, 0.3724], ["N", 0.1667, 0.6667, 0.3589], ["N", 0.3333, 1.0, 0.3589], ["N", 0.1667, 0.1667, 0.3589], ["N", 0.3333, 0.5, 0.3589], ["N", 0.5, 0.8333, 0.3589], ["N", 0.5, 0.3333, 0.3589], ["N", 0.6667, 0.6667, 0.3589], ["N", 0.8333, 1.0, 0.3589], ["N", 0.6667, 0.1667, 0.3589], ["N", 0.8333, 0.5, 0.3589], ["N", 0.0, 0.8333, 0.3589], ["N", 1.0, 0.3333, 0.3589], ["H", 0.3333, 1.0, 0.3374], ["H", 0.1667, 0.1667, 0.3374], ["H", 0.3333, 0.5, 0.3374], ["H", 0.5, 0.8333, 0.3374], ["H", 0.6667, 0.6667, 0.3374], ["H", 0.6667, 0.1667, 0.3374], ["H", 0.8333, 0.5, 0.3374], ["H", 0.0, 0.8333, 0.3374], ["H", 1.0, 0.3333, 0.3374], ["Ga", 0.9912, 0.495, 0.0002], ["Ga", 0.1597, 0.8287, 0.996], ["Ga", 0.0086, 0.0077, 0.0023], ["Ga", 0.1621, 0.3457, 0.9957], ["Ga", 0.3356, 0.6743, 0.9984], ["Ga", 0.3314, 0.1709, 0.9969], ["Ga", 0.5014, 0.5094, 0.9966], ["Ga", 0.6748, 0.8342, 0.0032], ["Ga", 0.4985, 0.0035, 0.004], ["Ga", 0.6596, 0.3321, 0.003], ["Ga", 0.8312, 0.6611, 0.0025], ["Ga", 0.8333, 0.1652, 0.003], ["N", 0.1644, 0.6661, 0.0119], ["N", 0.3255, 0.9997, 0.013], ["N", 0.1709, 0.179, 0.0119], ["N", 0.3337, 0.5061, 0.011], ["N", 0.5057, 0.838, 0.0142], ["N", 0.4917, 0.3382, 0.0131], ["N", 0.6655, 0.6646, 0.015], ["N", 0.839, 0.9997, 0.0156], ["N", 0.666, 0.1671, 0.0152], ["N", 0.8292, 0.4972, 0.0163], ["N", 0.0005, 0.8347, 0.0124], ["N", 1.0, 0.3347, 0.0149], ["Ga", 0.1664, 0.6667, 0.0536], ["Ga", 0.3303, 1.0, 0.0541], ["Ga", 0.169, 0.1706, 0.0537], ["Ga", 0.3333, 0.5003, 0.0531], ["Ga", 0.5003, 0.8333, 0.0552], ["Ga", 0.4975, 0.3344, 0.0541], ["Ga", 0.6657, 0.6649, 0.0553], ["Ga", 0.8342, 0.9999, 0.056], ["Ga", 0.667, 0.1671, 0.0558], ["Ga", 0.8334, 0.4994, 0.056], ["Ga", 0.001, 0.8334, 0.0544], ["Ga", 0.0015, 0.3344, 0.0549], ["N", 0.0, 0.5, 0.0682], ["N", 0.1667, 0.8333, 0.0682], ["N", 0.0, 0.0, 0.0682], ["N", 0.1667, 0.3333, 0.0682], ["N", 0.3333, 0.6667, 0.0682], ["N", 0.3333, 0.1667, 0.0682], ["N", 0.5, 0.5, 0.0682], ["N", 0.6667, 0.8333, 0.0682], ["N", 0.5, 0.0, 0.0682], ["N", 0.6667, 0.3333, 0.0682], ["N", 0.8333, 0.6667, 0.0682], ["N", 0.8333, 0.1667, 0.0682], ["Ga", 0.0, 0.5, 0.1095], ["Ga", 0.1667, 0.8333, 0.1095], ["Ga", 0.0, 0.0, 0.1095], ["Ga", 0.1667, 0.3333, 0.1095], ["Ga", 0.3333, 0.6667, 0.1095], ["Ga", 0.3333, 0.1667, 0.1095], ["Ga", 0.5, 0.5, 0.1095], ["Ga", 0.6667, 0.8333, 0.1095], ["Ga", 0.5, 0.0, 0.1095], ["Ga", 0.6667, 0.3333, 0.1095], ["Ga", 0.8333, 0.6667, 0.1095], ["Ga", 0.8333, 0.1667, 0.1095], ["N", 0.1667, 0.6667, 0.123], ["N", 0.3333, 1.0, 0.123], ["N", 0.1667, 0.1667, 0.123], ["N", 0.3333, 0.5, 0.123], ["N", 0.5, 0.8333, 0.123], ["N", 0.5, 0.3333, 0.123], ["N", 0.6667, 0.6667, 0.123], ["N", 0.8333, 1.0, 0.123], ["N", 0.6667, 0.1667, 0.123], ["N", 0.8333, 0.5, 0.123], ["N", 0.0, 0.8333, 0.123], ["N", 1.0, 0.3333, 0.123], ["Ga", 0.1667, 0.6667, 0.1642], ["Ga", 0.3333, 1.0, 0.1642], ["Ga", 0.1667, 0.1667, 0.1642], ["Ga", 0.3333, 0.5, 0.1642], ["Ga", 0.5, 0.8333, 0.1642], ["Ga", 0.5, 0.3333, 0.1642], ["Ga", 0.6667, 0.6667, 0.1642], ["Ga", 0.8333, 1.0, 0.1642], ["Ga", 0.6667, 0.1667, 0.1642], ["Ga", 0.8333, 0.5, 0.1642], ["Ga", 0.0, 0.8333, 0.1642], ["Ga", 1.0, 0.3333, 0.1642], ["N", 0.0, 0.5, 0.1777], ["N", 0.1667, 0.8333, 0.1777], ["N", 0.0, 0.0, 0.1777], ["N", 0.1667, 0.3333, 0.1777], ["N", 0.3333, 0.6667, 0.1777], ["N", 0.3333, 0.1667, 0.1777], ["N", 0.5, 0.5, 0.1777], ["N", 0.6667, 0.8333, 0.1777], ["N", 0.5, 0.0, 0.1777], ["N", 0.6667, 0.3333, 0.1777], ["N", 0.8333, 0.6667, 0.1777], ["N", 0.8333, 0.1667, 0.1777], ["Ga", 0.0, 0.5, 0.2189], ["Ga", 0.1667, 0.8333, 0.2189], ["Ga", 0.0, 0.0, 0.2189], ["Ga", 0.1667, 0.3333, 0.2189], ["Ga", 0.3333, 0.6667, 0.2189], ["Ga", 0.3333, 0.1667, 0.2189], ["Ga", 0.5, 0.5, 0.2189], ["Ga", 0.6667, 0.8333, 0.2189], ["Ga", 0.5, 0.0, 0.2189], ["Ga", 0.6667, 0.3333, 0.2189], ["Ga", 0.8333, 0.6667, 0.2189], ["Ga", 0.8333, 0.1667, 0.2189], ["N", 0.1667, 0.6667, 0.2324], ["N", 0.3333, 1.0, 0.2324], ["N", 0.1667, 0.1667, 0.2324], ["N", 0.3333, 0.5, 0.2324], ["N", 0.5, 0.8333, 0.2324], ["N", 0.5, 0.3333, 0.2324], ["N", 0.6667, 0.6667, 0.2324], ["N", 0.8333, 1.0, 0.2324], ["N", 0.6667, 0.1667, 0.2324], ["N", 0.8333, 0.5, 0.2324], ["N", 0.0, 0.8333, 0.2324], ["N", 1.0, 0.3333, 0.2324], ["H", 0.3333, 1.0, 0.2539], ["H", 0.1667, 0.1667, 0.2539], ["H", 0.3333, 0.5, 0.2539], ["H", 0.5, 0.8333, 0.2539], ["H", 0.6667, 0.6667, 0.2539], ["H", 0.6667, 0.1667, 0.2539], ["H", 0.8333, 0.5, 0.2539], ["H", 0.0, 0.8333, 0.2539], ["H", 1.0, 0.3333, 0.2539], ["O", 0.7274, 0.2752, 0.8723], ["Si", 0.7084, 0.6377, 0.6444], ["O", 0.8734, 0.7648, 0.7321], ["Si", 0.6355, 0.1865, 0.7051], ["N", 0.6626, 0.8391, 0.7094], ["Si", 0.1834, 0.2734, 0.8764], ["N", 0.1708, 0.173, 0.6769], ["Si", 0.3567, 0.8167, 0.6476], ["N", 0.7702, 0.4511, 0.9157], ["O", 0.426, 0.1163, 0.8733], ["N", 0.9574, 0.8581, 0.7803], ["Al", 0.4797, 0.4768, 0.8474], ["Si", 0.7858, 0.4608, 0.952], ["N", 0.6029, 0.2667, 0.6308], ["Si", 0.2706, 0.4981, 0.6456], ["Si", 0.7103, 0.6734, 0.9484], ["Al", 0.6698, 0.967, 0.7367], ["N", 0.145, 0.6257, 0.8414], ["N", 0.3325, 0.162, 0.9547], ["Si", 0.3768, 0.9215, 0.7122], ["O", 0.1448, 0.462, 0.762], ["N", 0.3314, 0.6569, 0.6313], ["Si", 0.9071, 0.8826, 0.6436], ["N", 0.0279, 0.0323, 0.6277], ["Si", 0.6191, 0.4528, 0.6968], ["Si", 0.273, 0.5209, 0.7846], ["N", 0.3903, 0.8187, 0.6827], ["Si", 0.9, 0.4559, 0.6969], ["Al", 0.9578, 0.3355, 0.6445], ["N", 0.6335, 0.734, 0.7987], ["N", 0.8102, 0.6195, 0.9634], ["N", 0.2135, 0.4412, 0.8843], ["Si", 0.423, 0.4987, 0.7337], ["N", 0.5248, 0.426, 0.811], ["N", 0.9302, 0.8989, 0.6787], ["Si", 0.8696, 0.0351, 0.8473], ["O", 0.0259, 0.0363, 0.9606], ["N", 0.7195, 0.3734, 0.7008], ["O", 0.0769, 0.7485, 0.8935], ["N", 0.314, 0.3014, 0.8538], ["Si", 0.3498, 0.8654, 0.9489], ["N", 0.0111, 0.1523, 0.8659], ["Si", 0.3181, 0.3253, 0.6887], ["N", 0.1559, 0.2212, 0.9138], ["O", 0.4633, 0.0937, 0.7069], ["N", 0.1837, 0.1225, 0.8054], ["N", 0.4963, 0.9702, 0.6312], ["Si", 0.5564, 0.8407, 0.8583], ["Si", 0.7057, 0.5343, 0.8967], ["Al", 0.7736, 0.7679, 0.701], ["O", 0.5517, 0.919, 0.8263], ["O", 0.3973, 0.6107, 0.7169], ["Si", 0.0137, 0.4904, 0.7611], ["N", 0.5891, 0.2076, 0.824], ["Al", 0.1099, 0.7494, 0.8578], ["N", 0.1875, 0.7975, 0.6352], ["Si", 0.1547, 0.6976, 0.8082], ["O", 0.5174, 0.9354, 0.8777], ["Al", 0.901, 0.6758, 0.7681], ["N", 0.3377, 0.9082, 0.9152], ["O", 0.876, 0.3469, 0.7696], ["N", 0.4229, 0.5244, 0.7689], ["Si", 0.4885, 0.3172, 0.6433], ["N", 0.7193, 0.1532, 0.7309], ["N", 0.0299, 0.6265, 0.7813], ["O", 0.7239, 0.5823, 0.7741], ["O", 0.9451, 0.3575, 0.6798], ["Si", 0.5025, 0.1769, 0.9478], ["O", 0.8007, 0.1909, 0.6287], ["N", 0.8526, 0.1447, 0.9645], ["O", 0.5686, 0.785, 0.9148], ["N", 0.7319, 0.7982, 0.6323], ["Si", 0.9361, 0.9219, 0.7482], ["N", 0.178, 0.8136, 0.956], ["N", 0.8996, 0.2827, 0.9152], ["N", 0.1287, 0.3804, 0.9573], ["Al", 0.4781, 0.7492, 0.8094], ["O", 0.307, 0.3437, 0.7221], ["Si", 0.4669, 0.0306, 0.8946], ["N", 0.2408, 0.4244, 0.8152], ["Si", 0.7281, 0.8396, 0.9006], ["N", 0.7209, 0.8359, 0.9623], ["Si", 0.5285, 0.7324, 0.9473], ["O", 0.9888, 0.5048, 0.6296], ["Si", 0.0679, 0.9543, 0.8103], ["Si", 0.0241, 0.664, 0.6452], ["Al", 0.5737, 0.2674, 0.8598], ["Al", 0.1993, 0.4041, 0.9219], ["O", 0.5763, 0.4942, 0.6283], ["Si", 0.6282, 0.1312, 0.6426], ["Si", 0.245, 0.2729, 0.8205], ["O", 0.4711, 0.0195, 0.9643], ["Si", 0.7515, 0.2877, 0.9053], ["Si", 0.1613, 0.8484, 0.9201], ["N", 0.531, 0.5825, 0.9566], ["N", 0.3263, 0.2336, 0.6274], ["Si", 0.5805, 0.565, 0.7868], ["O", 0.6647, 0.1326, 0.6749], ["N", 0.3399, 0.4643, 0.6709], ["N", 0.7039, 0.6075, 0.6786], ["N", 0.9943, 0.6228, 0.6797], ["Si", 0.857, 0.0049, 0.9514], ["O", 0.801, 0.9404, 0.7623], ["O", 0.679, 0.0926, 0.7846], ["Si", 0.0876, 0.6992, 0.7097], ["N", 0.0426, 0.057, 0.7297], ["Si", 0.486, 0.7746, 0.7081], ["O", 0.7923, 0.1179, 0.8345], ["N", 0.6046, 0.454, 0.8697], ["N", 0.4543, 0.6656, 0.8479], ["N", 0.473, 0.3286, 0.6785], ["O", 0.5697, 0.5035, 0.7247], ["Si", 0.8028, 0.8614, 0.7942], ["Si", 0.9499, 0.3135, 0.9503], ["N", 0.8914, 0.7001, 0.6322], ["N", 0.9946, 0.5423, 0.7273], ["Si", 0.6536, 0.0962, 0.8182], ["Si", 0.715, 0.226, 0.7625], ["N", 0.6299, 0.3213, 0.9638], ["N", 0.395, 0.7461, 0.9599], ["N", 0.8496, 0.9859, 0.9167], ["N", 0.1176, 0.8355, 0.8237], ["Si", 0.1629, 0.1858, 0.6412], ["N", 0.5827, 0.1586, 0.9181], ["N", 0.7273, 0.8901, 0.8666], ["N", 0.7379, 0.6895, 0.9112], ["O", 0.1258, 0.9728, 0.9174], ["Si", 0.5679, 0.3042, 0.7988], ["Al", 0.9505, 0.1579, 0.9013], ["Si", 0.0522, 0.0377, 0.6964], ["N", 0.9166, 0.4363, 0.9638], ["Si", 0.1746, 0.1088, 0.9368], ["N", 0.3047, 0.6862, 0.7947], ["N", 0.1287, 0.3341, 0.6315], ["N", 0.4743, 0.8795, 0.7335], ["Al", 0.2476, 0.5407, 0.8496], ["N", 0.9071, 0.9492, 0.8221], ["N", 0.2029, 0.8572, 0.7167], ["N", 0.6023, 0.2838, 0.7666]]}, "definitions": "The barrier for holes is the channel's valence edge less the insulator's, and that for electrons is the insulator's conduction edge less the channel's. By our own rule, the glass's valence edge passes over one filled level for every 20 anions, which in oxides usually puts it 0.2 to 0.7 eV under the highest, and with nitrogen can put it further. Its conduction edge passes over up to as many empty levels that are spread over fewer than ten atoms.", "run_times": ["r²SCAN and HSE06 on the channel's crystal (4 atoms): 11 s on 16 vCPUs (Intel Xeon).", "melt, quench and vibrations of the glass with PET-MAD, 6 runs (130 atoms): 995 to 1,104 s each on 4 vCPUs (Intel Xeon).", "r²SCAN relaxation of the glass in the DFT code, 6 runs (130 atoms): 115 to 200 s each on 16 vCPUs (Intel Xeon).", "levels of the glass in the DFT code, once with HSE06 and twice with dielectric-dependent PBE0, 6 runs (130 atoms): 174 to 273 s each on 16 vCPUs (AMD EPYC, Intel Xeon).", "melt and quench of the insulator on the channel with PET-MAD, 10 runs (307 atoms): 1,317 to 4,318 s each on 16 vCPUs (AMD EPYC).", "r²SCAN relaxation of the stack in the DFT code, 10 runs (397 atoms): 263 to 667 s each on 16 vCPUs (AMD EPYC, Intel Xeon)."]}